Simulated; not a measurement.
{"formula": "Zr3Ru2Au", "space_group": "P4/mmm", "property": "relaxed structure and formation energy", "method": {"name": "r²SCAN", "program": "our DFT code", "known_error": "On alloys and other crystals with few anions or none in our tests, it missed measured formation enthalpies by 0.05 eV per atom and volumes by 1.5% on average. Its competing phases and elements may have used any of our builds. Put on one zero, their energies agreed within 0.13 meV per atom in nine of ten, but about one magnetic run in fifty ended in another state."}, "notes": ["A learned potential took the relaxation's first steps, and DFT finished it. No distortion of lower symmetry was looked for, except any that an order of spins or orbitals brings, so the crystal may be unstable against one.", "The values with spin–orbit coupling rest on a further run, with no atom moved. All the others leave it out. In our tests on six compounds, our DFT code and VASP differed by 0.01 eV per atom on average in the coupling's effect on the formation energy.", "The hull is built from a list of measured and predicted phases of these elements, in the same method. Most of those were relaxed by a learned potential and then loosely by DFT, which in a few left the potential's cell as it was.", "In our tests the cohesive energies of 22 transition metals missed by 0.4 eV per atom on average, and a compound carries its elements' errors in proportion.", "The states at the Fermi level are averaged over about 0.1 eV.", "A label such as Zr1 counts that element's sites, in the structure's order.", "The formation energy is relative to ω-Zr (lower in r²SCAN than its usual form), hcp Ru and fcc Au.", "Our list of phases has no other structure of this formula, so none was compared."], "values": {"formation_energy_eV_per_atom": -0.629, "energy_above_hull_meV_per_atom": 51, "cohesive_energy_eV_per_atom": 6.14, "band_gap_eV": 0.0, "states_at_fermi_level_per_eV_per_atom": 0.6, "unenhanced_sommerfeld_coefficient_mJ_per_K2_per_mol_of_atoms": 1.41, "density_g_per_cm3": 10.22, "volume_Å3_per_atom": 18.22, "magnetic_order": "none", "formation_energy_with_spin_orbit_eV_per_atom": -0.64, "band_gap_with_spin_orbit_eV": 0.0, "states_at_fermi_level_with_spin_orbit_per_eV_per_atom": 0.57, "dimensions_of_bonding": 3, "is_polar": false, "nearest_neighbours_Å": {"Zr–Ru": 2.82, "Zr–Au": 2.98}, "neighbours": {"Zr1": "8 Ru at 2.83 Å and 6 Zr (4 at 3.24 and 2 at 3.29 Å)", "Zr2": "4 Ru at 2.82 Å, 4 Au at 2.98 Å and 5 Zr (4 at 3.24 and 1 at 3.29 Å)", "Ru": "8 Zr (4 at 2.82 and 4 at 2.83 Å) and 5 Ru (4 at 3.24 and 1 at 3.30 Å)", "Au": "8 Zr at 2.98 Å and 4 Au at 3.24 Å"}, "shortest_distances_of_other_pairs_Å": {"Ru–Au": 3.55}, "lowest_mixture_of_other_formulas": [{"formula": "ZrRu", "space_group": "Pm-3m", "share_of_atoms": 0.667, "formation_energy_eV_per_atom": -0.72, "structure_is_from": "the Materials Project"}, {"formula": "ZrAu", "space_group": "P4/nmm", "share_of_atoms": 0.333, "formation_energy_eV_per_atom": -0.599, "structure_is_by_analogy": true}], "energy_above_that_mixture_meV_per_atom": 51}, "structure": {"cell": {"a": 3.243, "c": 10.397}, "sites": [["Zr", "1a", 0, 0, 0], ["Zr", "2g", 0, 0, 0.3163], ["Ru", "2h", 0.5, 0.5, 0.1587], ["Au", "1d", 0.5, 0.5, 0.5]], "relaxed_in": "r²SCAN", "before_relaxation": {"source": "a calculated one from the Alexandria database", "space_group": "P4/mmm", "cell": {"a": 3.25, "c": 10.51}, "sites": [["Zr", "1a", 0, 0, 0], ["Zr", "2g", 0, 0, 0.316], ["Ru", "2h", 0.5, 0.5, 0.1579], ["Au", "1d", 0.5, 0.5, 0.5]]}}, "notes_on_the_results": {"notes": ["No lower state came from starting with parallel or opposed spins."]}, "run_times": {"relaxation_and_ground_state": ["The learned potential PET-MAD, first guess at the structure, which DFT may not use (6 atoms): 14 s on 4 vCPUs (AMD EPYC).", "Our DFT code, r²SCAN single point, 11 runs: from 6 s (6 atoms, 100 k-points, spin-polarised) to 28 s (12 atoms, 144 k-points, spin-polarised, light settings) on 4 vCPUs (AMD EPYC), summing to 2.7 min.", "Our DFT code, r²SCAN relaxation (6 atoms, 384 k-points, 5 steps): 12 s on 4 vCPUs (AMD EPYC).", "Our DFT code, r²SCAN relaxation (6 atoms, 768 k-points, 5 steps): 5 s on 16 vCPUs (AMD EPYC).", "Our DFT code, r²SCAN single point with band energies (6 atoms, 392 k-points, bands at 205 k-points): 17 s on 4 vCPUs (AMD EPYC).", "Our DFT code, r²SCAN single point with density of states (6 atoms, 243 k-points, 1,944-point k-mesh for the density of states): 12 s on 4 vCPUs (AMD EPYC).", "Our DFT code, r²SCAN+SOC single point with density of states (6 atoms, 243 k-points, 1,944-point k-mesh for the density of states): 17 s on 16 vCPUs (AMD EPYC).", "Together these used 20 vCPU-minutes."]}}